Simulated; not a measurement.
{"formula": "CeBr3Cl", "space_group": "C2/m", "property": "effective masses", "method": {"name": "r²SCAN+rVV10 without spin–orbit coupling or phonons, as the bare bands' conductivity masses, averaged over each edge's carriers at 300 K", "program": "The DFT code and BoltzTraP2 26.3.1"}, "notes": ["The layers lie in the ab plane.", "A carrier's mass is the harmonic mean over directions.", "The distance to the next band is the least at one k-point, among the states within 0.1 eV of the edge.", "A density-of-states mass gives the effective density of states at 300 K, and can lie under the conductivity mass where a band isn't parabolic.", "Values are capped at 50 mₑ. A heavier mass is only rough, and the interpolation's noise can make it far too light.", "Coordinates of k are in the reciprocal axes of the conventional cell."], "caution": "Some of these results are doubtful; see the notes after them.", "structure": {"cell": {"a": 10.827, "b": 8.85, "c": 6.864, "beta": 97.58}, "sites": [["Ce", "4i", 0.1928, 0, 0.4427], ["Br", "4i", 0.3304, 0, 0.1497], ["Br", "8j", 0.1312, 0.3071, 0.3213], ["Cl", "4i", 0.0569, 0, 0.7448]], "relaxed_in": "r²SCAN+rVV10", "starting_structure": "a calculated one, made by putting other elements into a structure from the Materials Project or the Crystallography Open Database and relaxing it with the learned potential PET-OMat"}, "values": {"electron_mass_mₑ": "over 50", "electron_masses_by_direction_mₑ": {"along b": 29, "at 3° from a": "over 50", "at 3° from the normal to the ab plane": "over 50"}, "electron_mass_within_layers_mₑ": 44, "electron_density_of_states_mass_mₑ": 41, "effective_density_of_conduction_states_at_300_K_per_cm3": 6.5e+21, "conduction_bottom_at": "zone-boundary point k = (1, 0, 0)", "distance_to_the_next_conduction_band_eV": 0.0, "hole_mass_mₑ": 2.6, "hole_masses_by_direction_mₑ": {"along b": 1.8, "at 8° from [10−1]": 2.4, "at 17° from [101]": 5.4}, "hole_mass_within_layers_mₑ": 2.2, "hole_density_of_states_mass_mₑ": 4.0, "effective_density_of_valence_states_at_300_K_per_cm3": 2e+20, "valence_top_at": "near k = (0.2, 0, 0.3)", "distance_to_the_next_valence_band_eV": 0.02}, "ground_state": {"method": "r²SCAN+rVV10", "program": "dft", "energy_above_hull_meV_per_atom": 39, "magnetic_order": "none"}, "notes_on_the_results": {"notes": ["The conduction band comes within 0.02 eV of its bottom at a point near k = (0.2, 0, 0.3) too.", "Electrons, whose edge lies at the zone-boundary point k = (1, 0, 0): 28.6 mₑ along b, 96 at 3° from a and 670 at 3° from the normal to the ab plane, with a harmonic mean of 64. Within the layers the mass runs from 28.6 mₑ along b to 96 along a, with a harmonic mean of 44.2, or 36.4 with the heavier counted as 50. Their band comes within 0.02 eV of that edge at a point near k = (0.2, 0, 0.3), where the gap counts as direct. Their density-of-states mass, with all bands and valleys, is 40.8 mₑ. At the edge's own wavevector, the next band lies 0.03 eV higher. Among the states within 0.1 eV of the edge, that vertical distance falls to zero.", "The gap of these bands, 1.01 eV, is well under HSE06's with spin–orbit coupling, 1.77, so their edges may be other states than the real ones, or have other shapes.", "The conduction band may be cerium's 4f, which r²SCAN misplaces.", "The remaining notes are on the crystal's structure and ground state.", "At its size, the gap in r²SCAN+rVV10 is typically 20 to 40% too narrow, by our tests, and can be under half the real one."], "on_the_method": {"known_error": "We have no test on bands as narrow as its electrons', whose masses depend strongly on the functional, and whose real carriers often hop as small polarons."}}, "run_times": {"this_property": ["r²SCAN+rVV10 single point with band energies, 5 runs (10 atoms, 30 k-points): from 5 s (bands at 55 k-points) to 26 s (bands at 320 k-points) on 16 vCPUs, summing to 64 s.", "r²SCAN+rVV10 single point with band energies (10 atoms, 30 k-points, bands at 2 k-points): 15 s on 4 vCPUs (Intel Xeon).", "BoltzTraP2, band interpolation and Boltzmann transport (10 atoms, 19 bands, 568 irreducible k-points): 11 s on 4 vCPUs (AMD EPYC).", "Together these used 19 vCPU-minutes."]}}